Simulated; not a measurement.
{"film": "amorphous In–Zn oxide (In:Zn = 1:3)", "defect": "an oxygen vacancy", "method": "Plane-wave PAW DFT in VASP 6.6.1, with the potentials In_d, Ga_d_GW, Zn, O and H, at 450 eV, in a periodic amorphous cell of about 72 metal atoms, made self-consistent at the one k-point (¼, ¼, ¼). Each run begins with a rough one in PBEsol, which in a charged cell gives a BRMIX warning, as it starts from neutral atoms. Every run is a single point at a structure that r²SCAN relaxed in our DFT code, in a cell that a learned potential had quenched. A defect's structure is a minimum from a search about one site. It needn't be the lowest there, nor its charge the stable one. The cell has one defect for about 100 O, and a uniform background cancels any charge. Its O are matched to the perfect film's by the least movement, which also names any vacant site, and a distance from the defect is from the nearest of that site and its H. r²SCAN and LAK are meta-GGAs, and HSE06 is a screened hybrid. A shift is a core electron's binding energy, as XPS sees it, less its element's mean in the perfect cell. An initial-state shift has no hole, and is that of the depth of r²SCAN's 1s level, for the metals too. A shift with the hole comes from the cost in total energy of taking an electron from one atom's O 1s, In 3d, Ga 2p or Zn 2p shell and out of the cell, while the valence electrons relax, without spin, and the atoms and the other core electrons are held. That cost less the 1s level's depth is set against its mean over eight O, or two atoms of that metal, drawn at random from the perfect cell, and the difference is added to the initial-state shift. A defect's cell is aligned with the perfect one on the levels of the half of the atoms that lie furthest from the defect. The atoms described are any hydroxyl's O, the nearest metal to any H on metal and, where electrons are trapped, the nearby metal or pair of metals whose spheres gain most s electrons in r²SCAN. Beside an H, those must also match the metals that hold the electrons in our DFT code. If that leaves no O or no metal, the most changed one is added, which is that within 4 Å whose 1s level the defect moves most, up or down. In, Ga and Zn count as bonded to O within 2.65, 2.35 and 2.5 Å, and to H within 2.45, 2.2 and 2.25, and H to O within 1.3.", "film's_making": "The film is modelled by 7 cubic, periodic and stoichiometric cells of 153 atoms, with no surface and no hydrogen of their own. A learned potential cooled each from a melt, at 30 K/ps from 1,900 to 700 K, at no pressure. Most compositions were cooled more slowly, but those like this one then tend to crystallise. 3 more of this film's cells were dropped for beginning to crystallise. r²SCAN relaxed the cells to zero pressure, though a cube keeps a shear stress of about 1 GPa, and aged them: it put a vacancy (neutral, and +2) or a proton at each O, or a hydride beside each metal atom, relaxed, undid that and relaxed again, and kept any form that was over 0.04 eV lower with no O–O or metal–metal bond. A wider search can still find lower ones. A sputtered or ALD film isn't made so, and its structure may differ.", "known_errors": "An initial-state shift can have the wrong sign beside a defect: in our first 450 or so defects, r²SCAN's hole added 0.4 to 1.0 eV at a hydroxyl, and took 0.3 to 1.0 eV from a metal with trapped electrons, 0.2 ± 0.1 from a hydride's metal and 0.1 ± 0.2 from an O beside a vacancy. Beside a charged defect that was alone, with no free carriers, the shifts would be roughly 0.2 eV higher for each positive charge and lower for each negative one, which can be 100% of them, and that isn't added. The few drawn atoms leave the zero of the shifts with a hole unsure by about 0.04 eV, or 8% of a shift of 0.5 eV. In five defects' cells, a cutoff of 600 eV or four k-points moved r²SCAN's shifts by at most 0.01 eV, or 2% of their mean size. Between gases, such shifts were within about 5% of those of PySCF with all electrons, though each metal had only two or three gases. No larger cell was tried, and no second code has repeated a film.", "lab_check": "Against hydroxyls' measured O 1s shifts in eight crystalline hydroxides and oxyhydroxides, r²SCAN's were 14% (0.16 eV) off on average, mostly too small, which passes our bar of 25%. LAK's and HSE06's were 12% off. In amorphous InGaZnO₄, ZnGa₂O₄ and ZnAl₂O₄, seven separations of O 1s from a metal's line, less the same in that metal's own oxide, were 92% (0.23 eV) off in r²SCAN, which misses that bar, though the sources themselves scatter by 0.1 to 0.3 eV. The shifts of metal–metal bonds in GaSe and InSe had the right sign and were 33% too small, but are too few for a test. No shift at a vacancy or a hydride was checked.", "series": "XPS shifts: oxygen vacancies in amorphous In–Zn oxide (In:Zn = 1:3)", "cell": {"name": "cell 7, site 129", "atoms_with_no_defect": "In18 Zn54 O81", "side_Å": 12.42, "film's_density_g/cm³": 6.03}, "charge": "+2", "metals_about_the_vacant_site_in_the_perfect_film": "InZn3", "atoms_within_4_Å_of_the_defect_or_described_below,_by_their_numbers_in_this_cell,_xyz_in_Å": "the vacant site: 0.00 0.00 0.00; Zn 32: -1.48 -1.41 -0.92; Zn 57: -0.13 0.53 2.35; Zn 36: 1.71 -1.62 -0.60; In 8: -0.36 2.61 -0.27; O 144: -0.05 -2.59 -0.70; O 117: 0.31 2.31 1.78; O 95: 1.97 -0.37 -2.19; O 91: -2.29 1.89 0.11; O 89: 0.77 -1.05 2.69; O 126: -0.26 1.98 -2.31; Zn 59: 0.30 0.18 -3.08; O 151: 3.12 -0.36 0.17; O 141: -0.88 -1.26 -2.79; O 142: 1.94 2.57 -0.33; O 116: -3.13 -0.76 -0.46; Zn 64: 2.88 1.08 -1.18; O 110: -1.88 1.03 2.94; O 79: 1.99 -3.02 0.84; In 7: 2.92 -1.09 2.15", "about_this_form": ["The perfect film here is a lower form of the cell, to which the search for this defect led, though the drawn atoms are the first form's."], "atoms": [{"line": "O 1s of atom 144", "is": "the most changed O within 4 Å", "neighbours_(and_how_many_O_each_metal_has)": "Zn at 1.86 Å (3 O), Zn at 1.95 Å (4 O), Zn at 2.02 Å (4 O), Zn at 2.12 Å (5 O)", "from_the_defect_Å": 2.69, "in_the_perfect_film": "Zn at 1.95 Å (4 O), Zn at 1.97 Å (4 O), Zn at 2.08 Å (5 O), Zn at 2.12 Å (5 O)", "moved_from_there_Å": 1.05, "initial-state_shift_in_r²SCAN_eV": 0.1, "of_which_the_change_from_the_perfect_film_eV": 0.61, "shift_with_the_hole_eV": {"r²SCAN": 0.12, "LAK": 0.11, "HSE06": 0.09}}, {"line": "Zn 2p of atom 32", "is": "the most changed metal within 4 Å", "neighbours": "O at 1.83, 1.86 and 1.97 Å; nearest metal Zn at 2.91 Å", "from_the_defect_Å": 2.24, "in_the_perfect_film": "O at 1.93, 1.97, 1.97 and 2.04 Å; nearest metal Zn at 2.91 Å", "moved_from_there_Å": 0.3, "initial-state_shift_in_r²SCAN_eV": 0.95, "of_which_the_change_from_the_perfect_film_eV": 1.35, "shift_with_the_hole_eV": {"r²SCAN": 0.71, "LAK": 0.65, "HSE06": 0.76}}], "other_atoms_within_4_Å": {"columns": "the atom (and its neighbours), its distance from the defect in Å, its initial-state shift in r²SCAN, and the change in that from the perfect film, in eV", "rows": ["Zn 57 (4 O) 2.41 0.67 0.67", "Zn 36 (4 O) 2.43 0.50 0.28", "In 8 (5 O, was 6 O) 2.65 0.33 0.33", "O 117 (In3Zn, was In3Zn2) 2.93 0.29 0.27", "O 95 (Zn4) 2.97 0.05 0.03", "O 91 (In2Zn) 2.97 -0.42 0.30", "O 89 (In2Zn2) 2.99 0.47 0.15", "O 126 (InZn3) 3.05 0.30 0.07", "Zn 59 (4 O) 3.10 -0.07 0.00", "O 151 (InZn3) 3.15 -0.21 0.11", "O 141 (Zn4) 3.19 -0.10 0.10", "O 142 (In3Zn) 3.24 0.16 0.12", "O 116 (In2Zn2) 3.25 0.32 0.38", "Zn 64 (4 O) 3.30 0.21 0.03", "O 110 (InZn3) 3.64 -0.18 -0.15", "O 79 (In2Zn3) 3.71 -0.26 -0.18", "In 7 (6 O) 3.78 -0.20 -0.21"]}, "initial-state_shifts_in_r²SCAN_of_the_cell's_80_O": {"mean_change_from_the_perfect_film_of_the_12_within_4_Å_eV": 0.15, "greatest_eV": {"here": 0.74, "at_the_same_sites_in_the_perfect_film": 0.71}, "number_over_+0.8_eV": {"here": 0, "at_the_same_sites_in_the_perfect_film": 0}}, "rough_addition_to_the_shifts_beside_the_defect_if_it_were_alone,_with_no_background_or_free_carriers,_as_a_point_charge_in_the_film's_calculated_static_permittivity_eV": 0.41, "mean_seconds_for_one_hole_on_16_vCPUs,_with_the_last_two_starting_from_r²SCAN's_orbitals": {"the start in PBEsol": 222, "r²SCAN": 383, "LAK": 687, "HSE06": 2312}, "run_times": ["r²SCAN ground state, with core levels and field gradients, in VASP, 2 runs (152 to 153 atoms): 430 to 478 s each on 16 vCPUs (Intel Xeon).", "single points with a core hole in r²SCAN, then LAK, then HSE06, in VASP, 2 runs (152 atoms): 3,472 to 3,742 s each on 16 vCPUs (AMD EPYC).", "LAK ground state, with core levels and field gradients, in VASP (152 atoms): 674 s on 16 vCPUs (AMD EPYC).", "HSE06 ground state, with core levels and field gradients, in VASP (152 atoms): 1,828 s on 16 vCPUs (AMD EPYC)."]}